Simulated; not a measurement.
{"formula": "Mn2TiSe3", "space_group": "Pm", "property": "Bader charges", "method": {"name": "r²SCAN+rVV10, with Bader's analysis of the density", "program": "our DFT code", "known_error": "In our tests on over 100 crystals, our DFT code's and VASP's mean charges of an element differed by 0.01 e in the median, and by about 0.3 e at most, in perchlorates, where our DFT code's match a calculation with all the electrons."}, "notes": ["Sites are numbered by element in the order of the structure's list, and are given only where an element's atoms differ by 0.05 e or more.", "A Bader charge is not an oxidation state: in a salt it's usually smaller, and in an alloy it also counts how the atoms share the space.", "Our own script averages the atoms' charges, and gives any maximum of the density on a bond between two like atoms of a non-metal or metalloid to those atoms.", "Electrons between the atoms, as in an electride, count as an atom's unless the density has a maximum there.", "The remaining notes are on the crystal's structure and ground state.", "Without a U, r²SCAN+rVV10 can turn an insulating sulfide or selenide with moments into a metal, as r²SCAN did GaV₄S₈ in our tests, though most such metals had no gap in HSE06 either.", "r²SCAN+rVV10 can give a metal moments that are too large, or that the real one lacks, and can choose the wrong order.", "r²SCAN's large moments on Mn made several metals' volumes over 5% too large in our tests."], "caution": "The crystal's structure or ground state is in some doubt; see the notes after the results.", "values": {"mean_charges_e": {"Mn": 0.94, "Ti": 1.42, "Se": -1.1}, "charges_of_unlike_sites_e": {"Mn1": 0.72, "Mn2": 1.13, "Mn3": 0.75, "Mn4": 1.14, "Ti1": 1.45, "Ti2": 1.4, "Se1": -1.17, "Se2": -1.06, "Se3": -1.07, "Se4": -1.08, "Se5": -1.06, "Se6": -1.15}, "mean_basin_volumes_Å3": {"Mn": 13.2, "Ti": 11.2, "Se": 28.0}}, "structure": {"cell": {"a": 6.855, "b": 3.703, "c": 9.629, "beta": 84.94}, "sites": [["Mn", "1a", 0, 0, 0], ["Mn", "1a", 0.3955, 0, 0.3792], ["Mn", "1b", 0.2217, 0.5, 0.8152], ["Mn", "1b", 0.8168, 0.5, 0.4263], ["Ti", "1a", 0.9466, 0, 0.6951], ["Ti", "1b", 0.2607, 0.5, 0.1143], ["Se", "1a", 0.0503, 0, 0.2546], ["Se", "1a", 0.3878, 0, 0.9377], ["Se", "1a", 0.6398, 0, 0.5754], ["Se", "1b", 0.5728, 0.5, 0.2367], ["Se", "1b", 0.8345, 0.5, 0.875], ["Se", "1b", 1.1621, 0.5, 0.5623]], "relaxed_in": "r²SCAN+rVV10", "starting_structure": "a calculated one from the Alexandria database"}, "ground_state": {"method": "r²SCAN+rVV10", "program": "our DFT code", "energy_above_hull_meV_per_atom": 154, "magnetic_order": "antiferromagnetic"}, "notes_on_the_results": {"notes": ["The remaining notes are on the crystal's structure and ground state.", "The crystal's relaxation moved far from the starting structure.", "The crystal's strongest bonds, judged by their lengths, formed layers before its relaxation, and now form a three-dimensional network."]}, "run_times": {"this_property": ["Our DFT code, r²SCAN+rVV10 single point with Bader charges (24 atoms, 180 k-points, spin-polarised): 3.3 min on 16 vCPUs (AMD EPYC)."]}}